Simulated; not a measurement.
{"material": "amorphous SiO₂/largely crystalline HfO₂ with an oxide layer of 50% Lu and 50% Pa", "family": "dipole layers between amorphous silica and largely crystalline hafnia", "design": {"dopant": "Lu", "codopant": "Pa", "share": 50}, "added_cations_1e14_per_cm2": {"Lu": 3.63, "Pa": 3.63}, "method": "Learned potentials made this structure. NEP89 quenched the two films, and PET-MAD relaxed them, and then, with every mass set to 25 u, melted the middle of the stack at 5000 K, held it at 3200 K for 4.5 ps, cooled it to 1400 K in 9 ps and then to 100 K, and relaxed it. r²SCAN at 500 eV (PAW, Γ point, dipole correction) then relaxed it for up to 12 steps, towards 0.12 eV/Å. Atoms tagged 0 stayed where the potentials put them, and those tagged 2 moved as one body. The undoped stacks' and crystalline oxides' values were calculated beforehand in the DFT code, with the same PAW files. A threshold shift is the vacuum step of a blank, which is the same stack with a layer of HfO₂, less this stack's.", "check_against_measurements": "This method missed its check: for six elements, differences between mean shifts were 0.32 V off, where 0.25 was allowed and predicting no change gives 0.44. That supports a large change's direction, and not its size. The other quantities are unchecked. No measured shift was compared for Lu. No measured shift was compared for Pa.", "limits": "There is no silicon channel, gate metal or fixed charge, and the layer was put at the interface by hand. The potentials have no explicit long-range electrostatics. PET-MAD's energies favour large dipoles more than r²SCAN's do, so it probably exaggerates differences between layers. The slab's free faces can set its gap. The melt's height is fixed by an assumed volume for each oxide, which the added thickness mostly repeats.", "note": "This is one small glass. Its step scatters from glass to glass by 0.6 to 1.2 V, depending on the layer, so only the mean of many is a prediction. A state's shares are as the DFT code divides it among the atoms, and another division would give other shares.", "zero_of_the_shifts": "The blank only adds HfO₂ to HfO₂, which should shift nothing, yet its vacuum step lies 0.26 ± 0.05 V from that of the stack with no layer, for an unknown cause. So the zero of these shifts is unsure by about that much, and those from the blank were mostly more negative than the measured ones.", "threshold_shift_of_all_cells_V": {"mean": 0.011, "standard_error": 0.061, "cells": 128, "mean_from_the_stack_with_no_layer": 0.276}, "r2SCAN": {"vacuum_step_hafnia_less_silica_eV": -1.46, "slab_gap_eV": 2.762, "highest_filled_state_shares": {"O": 0.9, "Si": 0.02, "Hf": 0.01, "Lu": 0.07, "Pa": 0.01}, "lowest_empty_state_shares": {"O": 0.11, "Si": 0.0, "Hf": 0.01, "Lu": 0.0, "Pa": 0.88}, "threshold_shift_V": -0.22, "largest_force_left_eV_per_angstrom": 0.052, "dopants": {"Lu": {"effective_coordination_number": 5.04, "oxygen_bond_angstrom": 2.203, "share_of_its_oxygens_on_Si": 0.35, "share_of_its_oxygens_on_Hf": 0.55}, "Pa": {"effective_coordination_number": 5.38, "oxygen_bond_angstrom": 2.174, "share_of_its_oxygens_on_Si": 0.17, "share_of_its_oxygens_on_Hf": 0.65}}, "Si_O_Si_bridges": 43, "oxygens_on_one_Si": 10, "O_O_bonds": 0}, "structure_from_the_learned_potentials": {"cell_angstrom": [10.5, 10.5, 29.0], "elements": "O O Si O O Si O Si Si O O O Si O O O O O O O O O O Si O O O O O Si Si O Si Si O O O O Si O O O O Si Si O Si Si Si O O Si Si O Si O O O Si O O O Si O Si O O Si O O O Si O O Hf O O O Hf O Hf O O O O O O Hf O O Hf O O O O O Hf O Hf O Hf O Hf O Hf Hf O Hf Hf Hf O Hf O O Hf O O Hf O Hf O Hf O O O O O O O O Hf Hf O Hf O O O O Hf O Hf O O O O Lu O O O Pa O O O Pa Lu Pa O O Pa Lu O O O Lu O O O O", "tags": "101110010000011110111100011001100101111000100010100000101101001000011010121221211211122112111121122211222212222121212122112212211112111222211212111111111111111111111111", "positions_angstrom": [[6.832, 7.603, 11.364], [4.267, 9.809, 8.646], [1.551, 0.874, 11.588], [9.482, 3.456, 13.4], [10.463, 0.742, 11.22], [1.011, 0.326, 6.599], [6.202, 9.382, 6.726], [5.524, 2.122, 15.528], [4.406, 6.244, 7.068], [1.91, 1.123, 5.498], [3.037, 5.492, 7.459], [6.726, 3.792, 5.038], [10.164, 8.204, 6.486], [1.097, 6.4, 9.835], [7.86, 1.694, 11.362], [10.391, 8.522, 13.544], [8.725, 4.123, 10.924], [7.624, 4.59, 7.456], [2.44, 8.742, 10.097], [4.579, 2.29, 14.268], [2.059, 9.951, 12.393], [2.442, 0.789, 10.198], [8.337, 10.475, 7.717], [10.288, 6.881, 9.028], [7.386, 8.302, 8.765], [1.948, 3.988, 9.221], [8.395, 9.633, 11.064], [5.408, 3.419, 7.32], [9.9, 5.67, 8.022], [2.889, 8.753, 11.646], [5.65, 7.936, 12.472], [10.489, 1.35, 7.305], [3.357, 1.663, 6.024], [1.707, 5.021, 10.444], [8.288, 2.269, 6.385], [0.709, 4.364, 11.514], [3.076, 5.401, 11.25], [2.361, 0.111, 15.131], [7.928, 8.252, 10.32], [9.252, 4.658, 5.534], [2.946, 2.609, 7.306], [0.332, 9.541, 5.873], [2.443, 7.528, 12.657], [2.288, 4.052, 7.634], [7.985, 3.82, 6.066], [8.599, 2.178, 9.02], [7.907, 2.905, 10.278], [4.647, 9.438, 7.105], [2.747, 10.071, 9.175], [0.233, 6.815, 5.852], [1.908, 10.267, 7.824], [6.268, 4.406, 8.31], [8.918, 1.454, 7.623], [4.84, 5.424, 5.702], [9.726, 4.465, 12.152], [10.433, 8.205, 8.101], [7.426, 6.098, 14.552], [6.538, 3.646, 9.718], [7.622, 9.087, 7.38], [9.186, 7.235, 10.172], [4.16, 0.255, 6.252], [5.475, 5.844, 8.276], [8.94, 0.52, 11.802], [4.175, 7.852, 6.858], [10.364, 5.351, 6.49], [8.543, 8.26, 6.327], [1.026, 4.237, 6.633], [3.277, 6.054, 12.735], [4.831, 6.561, 12.877], [4.233, 2.712, 5.108], [5.46, 5.617, 18.08], [5.255, 3.833, 5.724], [2.801, 4.075, 19.52], [6.707, 0.72, 23.901], [6.774, 2.518, 19.851], [6.71, 4.219, 23.911], [1.456, 0.718, 23.902], [4.99, 0.852, 16.455], [2.751, 9.46, 23.533], [9.518, 5.956, 12.676], [1.592, 5.92, 19.698], [9.477, 2.467, 22.142], [5.507, 0.659, 20.255], [0.265, 0.798, 20.373], [7.97, 0.751, 20.248], [9.149, 7.719, 23.954], [6.755, 5.966, 21.95], [4.013, 4.072, 17.823], [8.07, 4.293, 19.905], [6.752, 9.469, 21.944], [1.68, 2.375, 19.782], [0.47, 9.918, 18.37], [0.447, 7.676, 20.179], [0.338, 4.256, 20.255], [6.756, 2.476, 21.948], [5.635, 9.576, 18.194], [9.462, 4.11, 18.45], [1.504, 5.964, 21.95], [2.754, 2.463, 23.535], [6.708, 7.72, 23.903], [6.81, 9.576, 19.858], [8.115, 2.367, 18.357], [8.003, 9.466, 23.528], [4.224, 9.462, 22.142], [0.09, 0.717, 22.428], [8.004, 2.465, 23.532], [5.665, 3.576, 16.299], [8.004, 5.966, 23.535], [2.753, 5.961, 23.537], [0.089, 7.716, 22.429], [3.897, 7.713, 23.96], [4.266, 0.689, 18.472], [3.902, 4.212, 23.962], [8.177, 8.582, 15.928], [5.338, 7.714, 22.432], [7.006, 1.474, 15.166], [4.226, 5.964, 22.149], [9.378, 0.768, 18.817], [1.456, 7.713, 23.905], [0.093, 4.217, 22.432], [2.629, 7.545, 15.65], [1.75, 9.396, 19.836], [9.148, 0.714, 23.953], [9.475, 9.468, 22.136], [0.181, 2.439, 18.382], [3.896, 0.708, 23.955], [1.506, 2.473, 21.948], [2.598, 1.792, 17.848], [0.324, 5.734, 18.072], [5.946, 7.692, 20.174], [6.709, 5.812, 19.765], [5.343, 4.216, 22.436], [5.595, 4.26, 20.377], [1.236, 0.633, 16.676], [8.092, 6.268, 18.129], [4.229, 2.466, 22.148], [1.502, 9.464, 21.946], [9.152, 4.214, 23.956], [5.338, 0.714, 22.43], [2.976, 7.692, 19.726], [1.666, 8.878, 14.511], [1.459, 4.216, 23.91], [2.946, 9.592, 17.927], [9.476, 5.966, 22.146], [1.933, 2.085, 12.491], [2.628, 2.898, 14.258], [0.484, 9.152, 16.097], [6.382, 8.704, 13.696], [0.778, 2.221, 15.388], [9.142, 2.129, 15.032], [8.84, 3.997, 16.45], [10.1, 6.69, 15.707], [9.026, 0.547, 13.42], [4.131, 7.744, 17.798], [6.311, 9.638, 15.678], [8.732, 7.46, 13.931], [5.142, 2.523, 18.603], [9.54, 0.768, 16.654], [9.615, 7.928, 17.36], [7.034, 5.244, 16.398], [2.872, 3.972, 16.243], [8.442, 9.275, 18.676], [4.496, 8.883, 11.776], [1.664, 5.712, 16.003], [5.383, 7.784, 16.25], [2.617, 5.15, 13.884], [2.851, 0.647, 20.074], [2.842, 5.97, 17.862]]}, "structure_after_r2SCAN": {"cell_angstrom": [10.5, 10.5, 29.0], "elements": "O O Si O O Si O Si Si O O O Si O O O O O O O O O O Si O O O O O Si Si O Si Si O O O O Si O O O O Si Si O Si Si Si O O Si Si O Si O O O Si O O O Si O Si O O Si O O O Si O O Hf O O O Hf O Hf O O O O O O Hf O O Hf O O O O O Hf O Hf O Hf O Hf O Hf Hf O Hf Hf Hf O Hf O O Hf O O Hf O Hf O Hf O O O O O O O O Hf Hf O Hf O O O O Hf O Hf O O O O Lu O O O Pa O O O Pa Lu Pa O O Pa Lu O O O Lu O O O O", "tags": "101110010000011110111100011001100101111000100010100000101101001000011010121221211211122112111121122211222212222121212122112212211112111222211212111111111111111111111111", "positions_angstrom": [[6.823, 7.536, 11.334], [4.267, 9.809, 8.646], [1.497, 0.814, 11.512], [9.498, 3.406, 13.31], [10.418, 0.657, 11.128], [1.011, 0.326, 6.599], [6.202, 9.382, 6.726], [5.465, 2.099, 15.338], [4.406, 6.244, 7.068], [1.91, 1.123, 5.498], [3.037, 5.492, 7.459], [6.726, 3.792, 5.038], [10.164, 8.204, 6.486], [1.096, 6.388, 9.827], [7.83, 1.67, 11.329], [10.384, 8.496, 13.351], [8.718, 4.116, 10.88], [7.624, 4.59, 7.456], [2.417, 8.7, 10.025], [4.538, 2.287, 14.065], [2.036, 9.901, 12.308], [2.434, 0.768, 10.165], [8.337, 10.475, 7.717], [10.288, 6.881, 9.028], [7.386, 8.302, 8.765], [1.941, 3.96, 9.206], [8.329, 9.593, 11.068], [5.408, 3.419, 7.32], [9.9, 5.67, 8.022], [2.872, 8.706, 11.566], [5.623, 7.903, 12.413], [10.489, 1.35, 7.305], [3.357, 1.663, 6.024], [1.709, 5.002, 10.411], [8.288, 2.269, 6.385], [0.727, 4.32, 11.473], [3.101, 5.371, 11.18], [2.303, 0.089, 14.961], [7.911, 8.217, 10.305], [9.252, 4.658, 5.534], [2.946, 2.609, 7.306], [0.332, 9.541, 5.873], [2.436, 7.482, 12.58], [2.288, 4.052, 7.634], [7.985, 3.82, 6.066], [8.599, 2.178, 9.02], [7.885, 2.895, 10.263], [4.647, 9.438, 7.105], [2.747, 10.052, 9.155], [0.233, 6.815, 5.852], [1.908, 10.267, 7.824], [6.268, 4.406, 8.31], [8.918, 1.454, 7.623], [4.84, 5.424, 5.702], [9.742, 4.436, 12.09], [10.433, 8.205, 8.101], [7.402, 6.094, 14.331], [6.518, 3.636, 9.713], [7.622, 9.087, 7.38], [9.182, 7.224, 10.167], [4.16, 0.255, 6.252], [5.475, 5.844, 8.276], [8.904, 0.484, 11.747], [4.175, 7.852, 6.858], [10.364, 5.351, 6.49], [8.543, 8.26, 6.327], [1.026, 4.237, 6.633], [3.276, 6.016, 12.662], [4.82, 6.528, 12.839], [4.233, 2.712, 5.108], [5.369, 5.602, 17.862], [5.255, 3.833, 5.724], [2.688, 4.008, 19.323], [6.597, 0.656, 23.662], [6.665, 2.456, 19.617], [6.6, 4.155, 23.672], [1.346, 0.653, 23.663], [4.91, 0.838, 16.257], [2.641, 9.396, 23.294], [9.576, 5.93, 12.619], [1.509, 5.859, 19.481], [9.367, 2.403, 21.903], [5.388, 0.574, 20.019], [0.155, 0.737, 20.136], [7.841, 0.688, 20.016], [9.039, 7.655, 23.715], [6.645, 5.902, 21.71], [3.943, 4.04, 17.66], [7.948, 4.215, 19.698], [6.642, 9.405, 21.705], [1.567, 2.311, 19.556], [0.339, 9.799, 18.175], [0.312, 7.612, 19.929], [0.216, 4.214, 20.024], [6.646, 2.412, 21.708], [5.536, 9.512, 17.94], [9.348, 4.079, 18.251], [1.394, 5.899, 21.71], [2.644, 2.399, 23.296], [6.598, 7.656, 23.664], [6.694, 9.506, 19.626], [8.006, 2.308, 18.134], [7.893, 9.402, 23.289], [4.114, 9.398, 21.903], [-0.02, 0.653, 22.189], [7.894, 2.401, 23.293], [5.602, 3.556, 16.11], [7.894, 5.902, 23.296], [2.643, 5.897, 23.298], [-0.021, 7.652, 22.19], [3.787, 7.649, 23.721], [4.155, 0.626, 18.258], [3.792, 4.148, 23.722], [8.155, 8.504, 15.816], [5.228, 7.65, 22.193], [6.946, 1.448, 15.003], [4.116, 5.9, 21.91], [9.262, 0.706, 18.608], [1.346, 7.649, 23.666], [-0.017, 4.153, 22.193], [2.581, 7.508, 15.555], [1.664, 9.331, 19.617], [9.038, 0.65, 23.714], [9.365, 9.403, 21.897], [0.06, 2.394, 18.17], [3.786, 0.644, 23.716], [1.396, 2.409, 21.709], [2.474, 1.701, 17.661], [0.244, 5.696, 17.849], [5.821, 7.632, 19.936], [6.614, 5.756, 19.551], [5.233, 4.152, 22.197], [5.472, 4.216, 20.124], [1.14, 0.552, 16.502], [8.024, 6.197, 17.958], [4.119, 2.402, 21.909], [1.392, 9.4, 21.707], [9.042, 4.15, 23.716], [5.228, 0.65, 22.191], [2.851, 7.623, 19.502], [1.616, 8.843, 14.366], [1.349, 4.152, 23.671], [2.859, 9.518, 17.738], [9.366, 5.902, 21.906], [1.822, 2.034, 12.414], [2.558, 2.818, 14.16], [0.414, 9.12, 15.9], [6.349, 8.711, 13.606], [0.677, 2.151, 15.262], [9.063, 2.11, 14.927], [8.714, 3.993, 16.263], [10.056, 6.692, 15.528], [8.996, 0.514, 13.359], [4.045, 7.674, 17.559], [6.301, 9.6, 15.593], [8.722, 7.459, 13.765], [5.021, 2.456, 18.4], [9.442, 0.677, 16.473], [9.59, 7.877, 17.235], [6.932, 5.282, 16.176], [2.766, 3.891, 16.113], [8.33, 9.208, 18.469], [4.478, 8.835, 11.693], [1.587, 5.658, 15.838], [5.357, 7.694, 16.061], [2.584, 5.113, 13.79], [2.745, 0.585, 19.874], [2.78, 5.904, 17.679]]}, "run_times": ["melt and quench of 2 cells with the learned potential PET-MAD, 64 runs (168 atoms): 2,762 to 5,632 s each on 4 vCPUs (AMD EPYC, Intel Xeon).", "r²SCAN relaxation, 128 runs (168 atoms): 359 to 2,607 s each on 16 vCPUs (AMD EPYC, Intel Xeon).", "HSE06 single point, 4 runs (168 atoms): 468 to 1,078 s each on 16 vCPUs (AMD EPYC, Intel Xeon)."]}